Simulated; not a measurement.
{"formula": "Fe2NiIr", "space_group": "I4/mmm", "property": "altermagnetism and spin splitting", "method": {"name": "r²SCAN", "program": "dft", "known_error": "Its classing of a given order agreed with a second analysis for all 137 antiferromagnets in our tests, so it is as sure as the calculated order and structure."}, "notes": ["The values leave out spin–orbit coupling.", "The remaining notes are on the crystal's structure and ground state.", "r²SCAN puts the magnetic metals Cr, Fe and Co too low in energy beside many of their compounds, so one that has been made can seem unstable, most of all where that element is among its competing phases.", "r²SCAN can give a metal moments that are too large, or that the real one lacks, and can choose the wrong order."], "caution": "The crystal's structure or ground state is in some doubt; see the notes after the results.", "structure": {"cell": {"a": 3.77, "c": 6.936}, "sites": [["Fe", "4d", 0, 0.5, 0.25], ["Ni", "2a", 0, 0, 0], ["Ir", "2b", 0, 0, 0.5]], "relaxed_in": "r²SCAN", "starting_structure": "a calculated one from the Alexandria database"}, "values": {"is_altermagnet": false, "largest_spin_moment_within_a_sphere_μB": 3.14}, "ground_state": {"method": "r²SCAN", "program": "dft", "energy_above_hull_meV_per_atom": 57, "magnetic_order": "antiferromagnetic"}, "notes_on_the_results": {"notes": ["In the calculated order, spins are opposed in all of the Fe–Fe pairs at 2.67 Å and in all at 3.47 Å. The real crystal's pattern can be another.", "It isn't an altermagnet, since an inversion takes one spin's atoms to the other's, which makes the two spins' bands the same at every k-point. None of the orders that were searched is one.", "The remaining notes are on the crystal's structure and ground state.", "Against the structure on which the magnetic orders were first compared, the lowest one's relaxation strains the crystal by up to 2.6%."]}}